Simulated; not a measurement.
{"formula": "SrMnO3", "space_group": "Pm-3m", "property": "band gap", "method": {"name": "HSE06, without phonons or spin–orbit coupling", "program": "dft", "known_error": "In our tests on 44 magnetic insulators of 3d metals, HSE06 missed the measured gap, mostly an edge of absorption, by 0.7 eV on average, and was usually too wide."}, "notes": ["Whether the gap is direct is judged in the zone of the magnetic cell, which is twice as large as the crystal's primitive cell and folds its bands.", "The remaining notes are on the crystal's structure and ground state.", "r²SCAN+U can choose the wrong magnetic order, or give one to a crystal that really has none."], "values": {"band_gap_eV": 1.91, "gap_type": "direct", "least_direct_gap_eV": 1.91, "sizes_of_the_largest_moments_within_atomic_spheres_μB": {"Mn": 2.54}}, "measured": ["Measured on SrMnO3 (4H hexagonal perovskite, P63/mmc): band gap 2.5 eV (film, UV-Vis transmission).", "Measured: ordered moment 2.6 μB (cubic, for Mn, 77 K).", "Measured: ordered moment 2.6 μB (for Mn, 77 K, neutron diffraction)."], "structure": {"cell": {"a": 3.798}, "sites": [["Sr", "1a", 0, 0, 0], ["Mn", "1b", 0.5, 0.5, 0.5], ["O", "3c", 0, 0.5, 0.5]], "relaxed_in": "r²SCAN+U (U = 1.7 eV on Mn)", "starting_structure": "a calculated one from the Open Quantum Materials Database"}, "ground_state": {"method": "r²SCAN+U", "program": "dft", "energy_above_hull_meV_per_atom": 40, "band_gap_eV": 0.83, "magnetic_order": "antiferromagnetic"}, "notes_on_the_results": {"notes": ["The remaining notes are on the crystal's structure and ground state.", "The crystal's relaxation began in space group R-3c with 10 atoms in the primitive cell, and ended within 0.03 Å of the higher symmetry of space group Pm-3m.", "The crystal lies 40 meV per atom above another structure of this formula, one from the Materials Project in space group C222_1."]}, "run_times": {"this_property": ["HSE06 single point (10 atoms, 4×4×4 k-mesh, spin-polarised): 19 s on 16 vCPUs (Intel Xeon)."]}}